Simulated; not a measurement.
{"formula": "Cr3FeRh12", "space_group": "P4/mmm", "property": "magnetocrystalline anisotropy and orbital moments", "method": {"name": "r²SCAN with spin–orbit coupling, in the projected form, by second variation, summed by tetrahedra", "program": "dft", "known_error": "On 20 ferromagnetic metals in our tests, given their measured structures and orders, it had the measured easy direction for 16 and the anisotropy constant within a factor of two for 10, but another order can reverse its sign. r²SCAN has no unique form for spins that can tilt. On 60 random magnets with small cells, in the DFT code but with smearing, older PAW data and coarser k-meshes, the spin–orbit part in its multicollinear form, which we trust less, differed from the projected form's by a median of 21%, and had the other sign for 6. In the projected form, second variation came within 10% of self-consistent runs for 56 of the 58 of those that had both."}, "notes": ["The anisotropy is for 0 K, and includes the dipolar energy. We haven't tested the orbital moments against measurements.", "The remaining notes are on the crystal's structure and ground state.", "r²SCAN puts the magnetic metals Cr, Fe and Co too low in energy beside many of their compounds, so one that has been made can seem unstable, most of all where that element is among its competing phases.", "r²SCAN can give a metal moments that are too large, or that the real one lacks, and can choose the wrong order."], "structure": {"cell": {"a": 3.783, "c": 15.139}, "sites": [["Cr", "1a", 0, 0, 0], ["Cr", "2g", 0, 0, 0.2492], ["Fe", "1b", 0, 0, 0.5], ["Rh", "1c", 0.5, 0.5, 0], ["Rh", "1d", 0.5, 0.5, 0.5], ["Rh", "2h", 0.5, 0.5, 0.2506], ["Rh", "4i", 0, 0.5, 0.1255], ["Rh", "4i", 0, 0.5, 0.3751]], "relaxed_in": "r²SCAN", "starting_structure": "a calculated one from the Alexandria database"}, "values": {"anisotropy_constant_MJ_per_m3": -0.65, "anisotropy_energy_meV_per_magnetic_atom": -0.22, "easy_plane_at_right_angles_to": "c", "direction_is_clear_of_the_k_point_error": true, "spin_magnetisation_T": 0.08, "orbital_moments_μB": {"spins along c": {"Cr1": 0.002, "Cr2": 0.008, "Fe": 0.059, "Rh1": 0.045, "Rh2": 0.022, "Rh3": 0.037, "Rh4": 0.038, "Rh5": 0.028}, "spins along a": {"Cr1": 0.003, "Cr2": 0.004, "Fe": 0.063, "Rh1": 0.038, "Rh2": 0.019, "Rh3": 0.031, "Rh4": 0.041, "Rh5": 0.026}}}, "ground_state": {"method": "r²SCAN", "program": "dft", "energy_above_hull_meV_per_atom": 7, "magnetic_order": "ferrimagnetic"}, "notes_on_the_results": {"notes": ["In the calculated order, spins are parallel out to 3.77 Å, and opposed in all of the Cr2–Fe pairs at 3.80 Å and in none of the Cr1–Cr2 pairs at 5.34 Å. An element's sites are numbered as they come in the structure. The real crystal's pattern can be another.", "Spin–orbit coupling is added to the collinear state by second variation. In r²SCAN the spin moments within atomic spheres are Cr1 2.78, Cr2 2.72, Fe −3.32, Rh1 −0.40, Rh2 −0.36, Rh3 −0.28, Rh4 −0.38, Rh5 −0.33 μB. The magnetic atoms are taken to be those of Cr1, Cr2 and Fe.", "The spins lie in the plane at right angles to c. Along c they cost 0.221 meV per magnetic atom more, so K = −0.65 MJ/m³, to within about 0.04 from the k-points and how they are summed.", "In meV per magnetic atom, the energy along a less that along c is made of −0.149 from spin–orbit coupling in second variation with smearing, −0.025 from removing the smearing and −0.047 from the dipolar fields between the atoms (without a sample's shape). Half the change in each element's spin–orbit energy is Cr −0.033, Fe −0.004, Rh −0.105. That splits what two elements cause together equally between them, and would add up to the first part if second order were exact.", "Orbital moments are means over a site's atoms, projected on orthogonalised (Löwdin) atomic orbitals, in second variation, and positive where parallel to the atom's spin.", "The anisotropy field 2|K|/M would be 21.3 T, but no field, magnetic hardness or energy product is given as a value where μ₀M is under 0.2 T.", "The dipolar part is summed over the spin density of the run without spin–orbit coupling. It leaves out each atom's field on itself, taking an atom to be all the points that lie nearest to it. With touching spheres as the atoms, it would be −0.048 meV per magnetic atom, in place of −0.047.", "In its projected form, r²SCAN sees the spin density only along the direction that is being tested, so a tilt of the spins away from that direction has no exchange field.", "The finest k-mesh has 5,400 points. The directions' energies are summed on it by tetrahedra, which have no smearing but converge more slowly with the k-mesh. The density, the spin and orbital moments and the elements' shares have a Gaussian smearing of 0.1 eV. The PAW data and the cutoff, of 561 eV, are the defaults of the DFT code."]}, "run_times": {"this_property": ["r²SCAN single point (16 atoms, 200 k-points, spin-polarised): 27 s on 8 vCPUs (Intel Xeon).", "NumPy and SciPy, dipolar sum over the spin density: 8 s on 8 vCPUs (Intel Xeon).", "r²SCAN single point with force-theorem magnetic anisotropy, continued from the converged state, 2 runs (16 atoms, 200 k-points, spin-polarised): 4.6 min (1,600-point k-mesh for the non-self-consistent bands) and 8.8 min (5,400-point k-mesh for the non-self-consistent bands) on 8 vCPUs (Intel Xeon).", "Together these used 1.9 vCPU-hours."]}}